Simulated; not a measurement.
{"formula": "CsTa3O6(SeO3)2", "space_group": "P-3m1", "property": "electronic permittivity and Born charges", "method": {"name": "HSE06 perturbation theory, with the ions held, on the structure from r²SCAN", "program": "dft", "known_error": "In our tests of HSE06 on 19 crystals without moments, the electronic permittivity was typically 2% from the measured one, and at worst 35% too low."}, "notes": ["Those differ slightly, which adds to the error of any difference between the runs, and can by itself fail a check.", "The indices and the reflectance, at normal incidence, hold well below the gap and above the vibrations, and the polarisability is by Clausius and Mossotti's relation. A single permittivity is a mean over directions, and the single index and the reflectance follow from the mean electronic permittivity. The principal indices are listed lowest first, and the birefringence is their spread.", "Tensors have x along a and y in the plane of a and b, and a Born tensor is that of the atom at its site's listed position, with a row for each direction of the field. An element's sites are numbered in the structure's order.", "The structure's stability wasn't tested in HSE06.", "The values leave out spin–orbit coupling.", "The remaining notes are on the crystal's structure and ground state.", "In a wide-gap oxide of Ti, V, Nb, Ta, Mo or W, the gap in r²SCAN is typically 0 to 15% below the measured edge of absorption, by our tests."], "structure": {"cell": {"a": 5.549, "c": 10.662}, "sites": [["Cs", "1a", 0, 0, 0], ["Ta", "1b", 0, 0, 0.5], ["Ta", "2d", "1/3", "2/3", 0.3016], ["Se", "2d", "1/3", "2/3", 0.7501], ["O", "6i", 0.1658, 0.8342, 0.3918], ["O", "6i", 0.4925, 0.5075, 0.8233]], "relaxed_in": "r²SCAN", "starting_structure": "a measured one from the Crystallography Open Database"}, "values": {"electronic_permittivity": 3.6, "refractive_index": 1.9, "principal_refractive_indices": [1.693, 1.993, 1.993], "birefringence": 0.3, "reflectance_below_the_gap": 0.096, "electronic_polarisability_Å3_per_formula_unit": 31.5, "electronic_permittivity_tensor": [[3.97, 0, 0], [0, 3.97, 0], [0, 0, 2.87]], "born_charges_e": [{"site": "Cs", "mean": 1.44, "tensor": [[1.28, 0, 0], [0, 1.28, 0], [0, 0, 1.75]]}, {"site": "Ta1", "mean": 8.11, "tensor": [[9.2, 0, 0], [0, 9.2, 0], [0, 0, 5.92]]}, {"site": "Ta2", "mean": 6.95, "tensor": [[8.19, 0, 0], [0, 8.19, 0], [0, 0, 4.47]]}, {"site": "Se", "mean": 2.89, "tensor": [[3.69, 0, 0], [0, 3.69, 0], [0, 0, 1.3]]}, {"site": "O1", "mean": -2.89, "tensor": [[-4.37, 1.67, 2.21], [1.67, -2.44, -1.28], [1.23, -0.71, -1.87]]}, {"site": "O2", "mean": -1.98, "tensor": [[-2.92, 1.07, -0.03], [1.07, -1.68, 0.02], [0.35, -0.2, -1.33]]}]}, "ground_state": {"method": "r²SCAN", "program": "dft", "energy_above_hull_meV_per_atom": 0, "magnetic_order": "none"}, "notes_on_the_results": {"notes": ["The field's first k-mesh was too coarse, so HSE06's response is from a finer one."]}, "run_times": {"this_property": ["HSE06 single point (18 atoms, 9 k-points): 12 s on 16 vCPUs (AMD EPYC).", "HSE06 DFPT permittivity and Born charges with their ground state (18 atoms, 9 k-points): 2.2 min on 16 vCPUs (AMD EPYC).", "r²SCAN DFPT permittivity and Born charges with their ground state (18 atoms, 9 k-points): 64 s on 4 vCPUs (AMD EPYC).", "r²SCAN DFPT permittivity and Born charges with their ground state (18 atoms, 48 k-points, further k-points of its own for the field's response): 12 s on 16 vCPUs (AMD EPYC).", "HSE06 DFPT permittivity and Born charges with their ground state (18 atoms, 75 k-points, further k-points of its own for the field's response): 97 s on 32 vCPUs (AMD EPYC).", "Together these used 97 vCPU-minutes."]}}